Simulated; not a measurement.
{"formula": "Ni2ZrTe3", "space_group": "P2_1/m", "property": "band gap", "method": {"name": "HSE06, without phonons or spin–orbit coupling", "program": "dft", "known_error": "In our tests HSE06 left no gap in two magnets that are measured to have one of about 1 eV or more."}, "notes": ["The calculation keeps the crystal's symmetry, so it could miss a gap that needs orbitals or charges to order, or atoms to pair."], "caution": "Some of these results are doubtful; see the notes after them.", "structure": {"cell": {"a": 7.423, "b": 3.895, "c": 10.276, "beta": 104.68}, "sites": [["Ni", "2e", 0.0408, 0.25, 0.4294], ["Ni", "2e", 0.5882, 0.25, 0.0892], ["Zr", "2e", 0.2086, 0.25, 0.6973], ["Te", "2e", 0.5873, 0.25, 0.845], ["Te", "2e", 0.7359, 0.25, 0.5135], ["Te", "2e", 0.9506, 0.25, 0.1648]], "relaxed_in": "r²SCAN+rVV10", "starting_structure": "a calculated one, made by putting other elements into a structure from the Materials Project or the Crystallography Open Database and relaxing it with the learned potential PET-OMat"}, "values": {"band_gap_eV": 0.0, "sizes_of_the_largest_moments_within_atomic_spheres_μB": {"Ni": 0.94}}, "ground_state": {"method": "r²SCAN+rVV10", "program": "dft", "energy_above_hull_meV_per_atom": 22, "band_gap_eV": 0.0, "band_gap_with_spin_orbit_eV": 0.0, "magnetic_order": "ferromagnetic", "kind_of_order_is_decided_in_this_method": false}, "notes_on_the_results": {"notes": ["Neither spin has a gap at the Fermi level in HSE06.", "HSE06's run for the gap ends with other moments than the ground state's: the net moment per formula unit goes from 0.77 to 1.49 μB.", "The remaining notes are on the crystal's structure and ground state.", "The magnetic order is undecided, since the lowest states are too close to rank with confidence. DFT often gives a metal weak moments that the real one lacks, so this one's may not be real."]}, "run_times": {"this_property": ["HSE06 single point with band energies (12 atoms, 70 k-points, bands at 14 k-points, spin-polarised): 79 min on 16 vCPUs (AMD EPYC).", "HSE06 single point with band energies (12 atoms, 70 k-points, bands at 14 k-points, spin-polarised): 30 min on 32 vCPUs (AMD EPYC).", "PBEsol+U single point, 2 runs (12 atoms, 12 k-points, spin-polarised): 11 to 12 s each on 4 vCPUs (AMD EPYC).", "PBEsol+U search for the lowest filling of the orbitals (12 atoms, 12 k-points, spin-polarised, light settings): 71 s on 4 vCPUs (AMD EPYC).", "Together these used 37 vCPU-hours."]}}